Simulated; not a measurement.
{"formula": "C18H16N2O6", "space_group": "P-1", "property": "electric field gradients and quadrupole couplings", "method": {"name": "r²SCAN+rVV10", "program": "dft", "known_error": "In our tests on 74 crystals, 83 quadrupole couplings of various elements lay typically 10% from the measured ones, and within 25% four times in five, though small ones can be far off."}, "notes": ["The gradients are for atoms at rest. Vzz is the tensor's principal value of largest size. A coupling is the size of eQVzz/h, for the isotope's tabulated quadrupole moment Q (Stone, IAEA, INDC(NDS)-0833, 2021). A site's number counts its element's sites in the structure's order.", "Our tests had no ²H, and no ¹⁴N in a molecule. Where water or a CH₃, NH₃ or NH₄ group turns, a measured coupling is an average, and can be far smaller.", "The remaining notes are on the crystal's structure and ground state.", "In a crystal of molecules, the gap in r²SCAN+rVV10 was typically 35 to 45% narrower than by G₀W₀ in our tests."], "caution": "Some of these results are doubtful; see the notes after them.", "structure": {"cell": {"a": 5.89, "b": 6.719, "c": 10.312, "alpha": 102.06, "beta": 97.59, "gamma": 100.3}, "sites": [["C", "2i", -0.0002, 0.168, 0.096], ["C", "2i", 0.1938, 0.9964, 0.9467], ["C", "2i", 0.2222, 0.2427, 0.6964], ["C", "2i", 0.2365, 0.0417, 0.6375], ["C", "2i", 0.3586, 0.8874, 0.2558], ["C", "2i", 0.373, 0.6886, 0.1925], ["C", "2i", 0.4167, 0.3791, 0.7832], ["C", "2i", 0.4469, 0.9746, 0.6596], ["C", "2i", 0.4693, 0.7644, 0.5947], ["H", "2i", 0.0016, 0.6981, 0.8249], ["H", "2i", 0.0624, 0.2982, 0.6759], ["H", "2i", 0.0841, 0.9337, 0.5743], ["H", "2i", 0.1956, 0.9392, 0.2406], ["H", "2i", 0.2233, 0.5847, 0.1238], ["H", "2i", 0.3082, 0.5067, 0.4716], ["H", "2i", 0.3505, 0.9932, 0.9025], ["H", "2i", 0.4502, 0.341, 0.1108], ["O", "2i", 0.2765, 0.645, 0.5182], ["O", "2i", 0.343, 0.2935, 0.3889], ["O", "2i", 0.3933, 0.5703, 0.8413], ["N", "2i", 0.1933, 0.164, 0.0423]], "relaxed_in": "r²SCAN+rVV10", "starting_structure": "a measured one from the Crystallography Open Database"}, "values": {"sites": {"C1": {"Vzz_1e21_V_per_m2": 3.23, "asymmetry": 0.7}, "C2": {"Vzz_1e21_V_per_m2": 3.18, "asymmetry": 0.69}, "C3": {"Vzz_1e21_V_per_m2": 2.11, "asymmetry": 0.28}, "C4": {"Vzz_1e21_V_per_m2": 3.52, "asymmetry": 0.09}, "C5": {"Vzz_1e21_V_per_m2": 3.45, "asymmetry": 0.04}, "C6": {"Vzz_1e21_V_per_m2": 1.84, "asymmetry": 0.39}, "C7": {"Vzz_1e21_V_per_m2": -3.7, "asymmetry": 0.36}, "C8": {"Vzz_1e21_V_per_m2": 1.43, "asymmetry": 0.91}, "C9": {"Vzz_1e21_V_per_m2": 3.65, "asymmetry": 0.84}, "H1": {"Vzz_1e21_V_per_m2": 2.8, "asymmetry": 0.08, "isotope": "2H", "quadrupole_coupling_size_MHz": 0.193, "highest_NQR_line_MHz": 0.149}, "H2": {"Vzz_1e21_V_per_m2": 2.85, "asymmetry": 0.07, "isotope": "2H", "quadrupole_coupling_size_MHz": 0.197, "highest_NQR_line_MHz": 0.151}, "H3": {"Vzz_1e21_V_per_m2": 2.84, "asymmetry": 0.04, "isotope": "2H", "quadrupole_coupling_size_MHz": 0.196, "highest_NQR_line_MHz": 0.149}, "H4": {"Vzz_1e21_V_per_m2": 2.88, "asymmetry": 0.03, "isotope": "2H", "quadrupole_coupling_size_MHz": 0.199, "highest_NQR_line_MHz": 0.151}, "H5": {"Vzz_1e21_V_per_m2": 2.91, "asymmetry": 0.08, "isotope": "2H", "quadrupole_coupling_size_MHz": 0.201, "highest_NQR_line_MHz": 0.155}, "H6": {"Vzz_1e21_V_per_m2": 2.22, "asymmetry": 0.17, "isotope": "2H", "quadrupole_coupling_size_MHz": 0.154, "highest_NQR_line_MHz": 0.122}, "H7": {"Vzz_1e21_V_per_m2": 2.78, "asymmetry": 0.06, "isotope": "2H", "quadrupole_coupling_size_MHz": 0.192, "highest_NQR_line_MHz": 0.147}, "H8": {"Vzz_1e21_V_per_m2": 2.49, "asymmetry": 0.2, "isotope": "2H", "quadrupole_coupling_size_MHz": 0.172, "highest_NQR_line_MHz": 0.138}, "O1": {"Vzz_1e21_V_per_m2": 12.5, "asymmetry": 0.17, "isotope": "17O", "quadrupole_coupling_size_MHz": 7.73, "highest_NQR_line_MHz": 2.31}, "O2": {"Vzz_1e21_V_per_m2": -12.5, "asymmetry": 0.51, "isotope": "17O", "quadrupole_coupling_size_MHz": 7.75, "highest_NQR_line_MHz": 2.22}, "O3": {"Vzz_1e21_V_per_m2": 14.1, "asymmetry": 0.52, "isotope": "17O", "quadrupole_coupling_size_MHz": 8.74, "highest_NQR_line_MHz": 2.5}, "N": {"Vzz_1e21_V_per_m2": -9.24, "asymmetry": 0.45, "Vzz_axis": "at 59° to its shortest bond (to C)", "isotope": "14N", "quadrupole_coupling_size_MHz": 4.56, "highest_NQR_line_MHz": 3.94}}}, "ground_state": {"method": "r²SCAN+rVV10", "program": "dft", "energy_above_hull_meV_per_atom": 201, "magnetic_order": "none"}, "notes_on_the_results": {"notes": ["By Löwdin's projections, N's p orbital along the axis of Vzz holds 1.57 electrons, and the two across it 1.14 each on average. These counts move charge from anions to cations, so they compare only between sites with like neighbours, and to about 0.03 electron. In our tests such counts followed large changes of a gradient, but not always those of about 10%.", "Where the asymmetry is near 1, Vzz's sign and axis say little.", "The remaining notes are on the crystal's structure and ground state.", "Its volume ends 5% smaller than in the measured structure from which it began. The calculation leaves out thermal and zero-point expansion."]}, "run_times": {"this_property": ["r²SCAN+rVV10 single point with electric field gradients (42 atoms, 120 k-points): 17 s on 16 vCPUs (Intel Xeon).", "r²SCAN+rVV10 single point (42 atoms, 120 k-points): 27 s on 16 vCPUs (AMD EPYC).", "Together these used 12 vCPU-minutes."]}}